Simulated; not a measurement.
{"formula": "In6Sn5", "space_group": "C2/m", "property": "electric field gradients and quadrupole couplings", "method": {"name": "r²SCAN", "program": "dft", "known_error": "In our tests on 74 crystals, 83 quadrupole couplings of various elements lay typically 10% from the measured ones, and within 25% four times in five, though small ones can be far off."}, "notes": ["The gradients are for atoms at rest. Vzz is the tensor's principal value of largest size. A coupling is the size of eQVzz/h, for the isotope's tabulated quadrupole moment Q (Stone, IAEA, INDC(NDS)-0833, 2021). A site's number counts its element's sites in the structure's order.", "Spin–orbit coupling is left out, which can move the gradients at and beside In and Sn. In our tests it moved some heavy elements' by next to nothing, and Bi's in Bi₂Se₃ by over half.", "The remaining notes are on the crystal's structure and ground state.", "r²SCAN puts grey tin, the reference for Sn, about 0.1 eV per atom too far below white tin, the metal (against the real difference in Mehl et al., arXiv:2010.07168). So a metal's formation energy can be about 0.1 eV too high for each Sn atom, as our fit to measured intermetallics also finds, with a wide scatter. That changes its energy above the hull only where elemental Sn is a competing phase."], "caution": "Some of these results are doubtful; see the notes after them.", "values": {"sites": {"In1": {"Vzz_1e21_V_per_m2": -3.59, "asymmetry": 0.62, "Vzz_axis": "towards a neighbouring Sn", "isotope": "115In", "quadrupole_coupling_size_MHz": 67.1, "highest_NQR_line_MHz": 10.8}, "In2": {"Vzz_1e21_V_per_m2": 5.15, "asymmetry": 0.7, "Vzz_axis": "at 84° to its shortest bond (to Sn)", "isotope": "115In", "quadrupole_coupling_size_MHz": 96.1, "highest_NQR_line_MHz": 15.4}, "Sn1": {"Vzz_1e21_V_per_m2": -7.79, "asymmetry": 0.52}, "Sn2": {"Vzz_1e21_V_per_m2": 5.47, "asymmetry": 0.54}, "Sn3": {"Vzz_1e21_V_per_m2": -6.39, "asymmetry": 0.79}}}, "structure": {"cell": {"a": 6.551, "b": 11.369, "c": 9.263, "beta": 118.35}, "sites": [["In", "4i", 0.4788, 0, 0.7768], ["In", "8j", 0.0225, 0.1383, 0.7061], ["Sn", "2a", 0, 0, 0], ["Sn", "4g", 0, 0.278, 0], ["Sn", "4h", 0, 0.3551, 0.5]], "relaxed_in": "r²SCAN", "starting_structure": "a calculated one from the Alexandria database"}, "ground_state": {"method": "r²SCAN", "program": "dft", "energy_above_hull_meV_per_atom": 73, "magnetic_order": "none"}, "notes_on_the_results": {"notes": ["By Löwdin's projections, In1's p orbital along the axis of Vzz holds 0.62 electrons, and the two across it 0.57 each on average; In2's p orbital along the axis of Vzz holds 0.55 electrons, and the two across it 0.61 each on average. These counts move charge from anions to cations, so they compare only between sites with like neighbours, and to about 0.03 electron. In our tests an imbalance of under 0.2 electron followed the gradient poorly.", "At Sn1, Sn2 and Sn3, a coarser mesh of k-points may change the gradient by up to a quarter, or by 0.04 × 10²¹ V/m² where it is small.", "The remaining notes are on the crystal's structure and ground state.", "The crystal's relaxation moved far from the starting structure."]}, "run_times": {"this_property": ["r²SCAN single point with electric field gradients, 2 runs (11 atoms): 23 s (324 k-points) and 46 s (640 k-points) on 16 vCPUs (Intel Xeon).", "r²SCAN single point (11 atoms, 324 k-points): 30 s on 16 vCPUs (Intel Xeon).", "Together these used 26 vCPU-minutes."]}}